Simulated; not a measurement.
{"film": "amorphous InGaZnO₄ (cooled at 3 K/ps)", "defect": "one added H", "series": "Added H atoms in amorphous InGaZnO₄ (cooled at 3 K/ps), from site to site", "method": "Plane-wave PAW DFT in our DFT code, at the one k-point (¼, ¼, ¼) and at the film's own fixed lattice. r²SCAN found the structures, with the middle of a smooth cutoff at 330 eV in the searches and then at 540 eV. HSE06, DD-PBE0 and HISS are single points at those structures, at 510 eV. DD-PBE0 has 1/ε∞ = 0.275 of exact exchange, by the film's calculated ε∞, and HISS is a double range-separated hybrid. An even number of electrons was relaxed without spin, and then tested for a lower magnetic state in r²SCAN, but in the hybrids only at saddles with a narrow gap. \"HSE06, relaxed\" is no single point, but has each structure converged again in HSE06. At each charge DFT relaxed starting structures about the site, and for a full shell that stayed there a learned potential proposed more. The lowest form at the site was taken, which needn't be the lowest in the cell. Where hops were searched, it then settled, step by step, into any lower minimum that it reaches with its electrons kept, either over less than 0.2 eV or, if that minimum is no hop away, by a way no higher than its lowest hop. Values are for the settled form unless they say otherwise. H was searched throughout one sphere, of radius 3.5 Å about an O, so its forms lie at different places. At +1 it's a hydroxyl. At −1 it was searched as H⁻ on metal, and separately as a hydroxyl beside two electrons that metals trap within 4.2 Å of the H, and a level takes the lower of those in each method unless it says otherwise. That second search mostly began by drawing two metals together as the O between them made way. It had no learned potential, hops or settling, so how fast its form arises is unknown, and charge 0 wasn't started from it. A hop moves an O or H by over 1.5 Å to another site, or changes what an H is bonded to. It keeps any trapped electrons at every minimum and saddle on its way, and in r²SCAN has a barrier back of at least 0.15 eV. Its barrier is r²SCAN's highest saddle over the start, with no zero-point energy or correction for images. Where it has several, those within 0.1 eV of that one were tested too, and some lower ones, as where its prefactor is large. Its rate adds the waiting time over any of them that lengthens the wait by a quarter or more in some method. An untested one may still be the slowest. A rate is along that one way, and counts no time in any minimum but the start. A hop's end may fall further. A single hop may be undone, so these aren't the activation energies of diffusion. Climbing-image nudged elastic bands (NEBs) ran towards the likeliest neighbouring minima. A saddle was sought at each hump, and any that converged was relaxed down both sides, until saddles, or NEBs with no hump, joined the two ends, or a few rounds had run. The lowest hops found are given, with each sort of end in turn. Rates are from harmonic transition-state theory with quantum modes and no thermal expansion, times Skodje and Truhlar's tunnelling factor for a parabolic barrier. A prefactor is one saddle's rate divided by exp(−barrier/kT), so it includes the zero-point energy, which the barrier leaves out. Every method's rate has r²SCAN's prefactor, in which any other mode within 15 cm⁻¹ of zero counts as 15. The modes are the whole cell's, at the lower cutoff. Structures and charges are r²SCAN's. In, Ga and Zn count as bonded to O within 2.65, 2.35 and 2.5 Å, and to H within 2.45, 2.2 and 2.25. A bond to O is broken or made if it passes that by 0.15 Å on both sides. Coordinates are in Å from the O, the vacant site, the H or the middle of two H.", "film's_making": "The film is modelled by 8 cubic, periodic and stoichiometric cells of 168 atoms, with no surface and no hydrogen of their own. A learned potential cooled each from a melt, at 3 K/ps from 1,900 to 700 K, at no pressure. r²SCAN relaxed the cells to zero pressure, though a cube keeps a shear stress of about 1 GPa, and aged them: it put a vacancy (neutral, and +2) or a proton at each O, or a hydride beside each metal atom, relaxed, undid that and relaxed again, and kept any form that was over 0.04 eV lower with no O–O or metal–metal bond. A wider search can still find lower ones. A sputtered or ALD film isn't made so, and its structure may differ.", "known_errors": "At 34 sites r²SCAN's search was repeated with twice the effort and another seed. Of their 50 lowest barriers, 37 stayed within 0.05 eV. The rest moved by a median of 24%, and three several-fold, mostly as the defect began in another form. At the full cutoff and with opposite finite differences, 12 hops' r²SCAN prefactors moved by 0.08 of a decade (root mean square; 20%), but the harmonic approximation itself wasn't tested. Converged again in cells eight times as large, in r²SCAN at the lower cutoff, 61 barriers moved by 0.10 eV (root mean square; 12% of their mean), and most where the defect rearranges the film widely. Nine more had saddles whose filled level lay over r²SCAN's conduction edge or within 0.3 eV of it, and at least four of those ionised. Even with their electrons kept at the defect, the nine fell by 25% on average (17% in HSE06 at those structures), and two by over 75%. At the same structures, 31 r²SCAN barriers differed in VASP by 0.05 eV (root mean square; 6%). Against the RPA at the same structures, 36 barriers of defects with H were on average 12% lower in r²SCAN, and 7 to 8% in HSE06 and DD-PBE0, while HISS's scattered by 12%. For 24 of bare vacancies, the root mean square difference was 5% in HSE06 and DD-PBE0, 10% in r²SCAN and 14% in HISS. ", "lab_check": "We found no measurement of single hops in a film, or of H⁻'s, so only H⁺'s long-range diffusion was tested. For H⁺ in crystalline In₂O₃, HSE06's diffusivity at 450 °C was 6 times the measured one, within our bar of 30 times, but its activation energy was 44% (0.21 eV) too high, which misses our bar of 25%. In amorphous InGaZnO₄, HSE06's diffusivity (a geometric mean of eight cells) was off from four measured ones by a factor of 12 (from the logarithms' root mean square), within the bar of 30, being about 12 times too low at 100 °C and 19 times too high at 400. Its activation energy was 54% (0.44 eV) over the slope through those four, which misses the bar of 25%, and the other methods' were 46 to 68% over. The search was widened after the first comparison, in which HSE06 had a factor of 14 and 61%. The four are from one study, by way of a later paper's figure, of films rich in H whose ratio we took to be 1:1:1, and don't lie on one line: deuterium's slope up to 200 °C is 0.89 eV, and H's from 300 °C is 1.29. In crystalline ZnO, where we set no bar as measured slopes disagree, HSE06's diffusivity at 300 °C was about 85 times two measured ones, which traps may lower. Models of films' anneals and transistors' drift that were built on like calculations have missed their tests against measurements.", "cell": {"atoms": "In24 Ga24 Zn24 O96", "side_Å": 12.95, "film's_density_g/cm³": 5.88}, "site": "cell 2, site 92, an O that was chosen at random, apart from its cell's others", "charges": [{"charge": "+1", "start": {"hydrogen_is": "a hydroxyl", "hydrogen": [{"nearest_O_Å": 0.99, "next_O_Å": 1.7, "between_those_O_Å": 2.68, "nearest_O's_metals": "Zn at 1.94 Å (4 O), In at 2.11 Å (5 O)", "Bader_charge_e": 0.63}]}, "search": "14 relaxations at neighbouring places, 31 NEBs and 45 saddles", "hops": [{"hop": "the proton moves to another O", "saddles_on_the_way": 4, "at_the_highest": "a rearrangement on the way", "H_moves_Å": [0.91], "film's_change": {"furthest_move": "Zn by 1.60 Å", "move_over_0.5_Å": "2 Zn, 2 In, 1 Ga and 1 O", "bonds_broken": "1 In–O, 1 Ga–O and 2 Zn–O", "bonds_made": "2 In–O, 1 Ga–O and 4 Zn–O"}, "saddle": {"its_unstable_mode_moves_most": "Zn", "hydrogen": [{"nearest_O_Å": 1.018, "next_O_Å": 1.56, "between_those_O_Å": 2.54, "nearest_O's_metals": "Zn at 1.97 Å (4 O), Zn at 2.11 Å (4 O), In at 2.19 Å (5 O)", "Bader_charge_e": 0.64}], "moving_O's_metals": "Ga at 1.81 Å (4 O), Zn at 2.02 Å (4 O), In at 2.08 Å (5 O)", "atoms_within_3.5_Å_of_the_moving_O_xyz": "O 0.00 0.00 0.00; Ga -1.30 -0.97 0.81; Zn 0.33 1.94 -0.47; In 1.49 -0.81 -1.20; Zn -0.12 1.34 2.19; O -1.84 0.55 1.79; O 2.05 1.47 -1.11; O 2.28 -1.78 0.42; O -2.75 -1.35 -0.24; O 0.33 -2.49 -1.97; O -1.37 2.81 -0.66; O -0.76 -2.34 2.08; Zn -2.61 1.83 0.52; O 0.42 3.03 1.28; O 2.53 1.18 1.99", "imaginary_wavenumber_cm⁻¹": 49}, "end": {"hydrogen_is": "a hydroxyl", "hydrogen": [{"nearest_O_Å": 1.018, "next_O_Å": 1.58, "between_those_O_Å": 2.56, "nearest_O's_metals": "Ga at 1.93 Å (4 O), Zn at 2.01 Å (4 O), Zn at 2.30 Å (6 O)", "Bader_charge_e": 0.64}]}, "end_over_the_start_eV": {"r²SCAN": 0.34, "HSE06": 0.42, "DD-PBE0": 0.44, "HISS": 0.63, "HSE06, relaxed": 0.41}, "barrier_eV": {"r²SCAN": 0.6, "HSE06": 0.68, "DD-PBE0": 0.7, "HISS": 0.86, "HSE06, relaxed": 0.66}, "barrier's_range_across_methods": {"eV": 0.26, "percent_of_their_mean": 37}, "zero-point_change_eV": -0.08, "other_saddles_that_slow_it": [{"over_r²SCAN's_highest_eV": {"r²SCAN": -0.03, "HSE06": -0.04, "DD-PBE0": -0.04, "HISS": -0.05}, "imaginary_wavenumber_cm⁻¹": 60, "zero-point_change_eV": -0.08, "prefactor_THz": {"100 °C": 110.0, "250 °C": 72.0, "400 °C": 58.0}}, {"over_r²SCAN's_highest_eV": {"r²SCAN": -0.16, "HSE06": -0.16, "DD-PBE0": -0.17, "HISS": -0.21}, "imaginary_wavenumber_cm⁻¹": 60, "zero-point_change_eV": -0.03, "prefactor_THz": {"100 °C": 7.7, "250 °C": 6.6, "400 °C": 6.2}}], "rates": {"100 °C": {"prefactor_THz": 390.0, "log10_of_the_rate_per_second": {"r²SCAN": 6.0, "HSE06": 5.1, "DD-PBE0": 4.8, "HISS": 2.7, "HSE06, relaxed": 5.3}, "range_in_decades": 3.3, "H's_rate_over_D's": 1.1}, "250 °C": {"prefactor_THz": 270.0, "log10_of_the_rate_per_second": {"r²SCAN": 8.0, "HSE06": 7.4, "DD-PBE0": 7.2, "HISS": 5.7, "HSE06, relaxed": 7.5}, "range_in_decades": 2.3, "H's_rate_over_D's": 1.1}, "400 °C": {"prefactor_THz": 230.0, "log10_of_the_rate_per_second": {"r²SCAN": 9.1, "HSE06": 8.6, "DD-PBE0": 8.4, "HISS": 7.3, "HSE06, relaxed": 8.7}, "range_in_decades": 1.7, "H's_rate_over_D's": 1.1}}, "notes": ["Its rates, and H's over D's (in r²SCAN), count the other saddles given too, while the barrier and the prefactor beside them are those of r²SCAN's highest alone. A height over it is from single points at both saddles, as the search left them, with spin tested only at a narrow gap. Relaxed HSE06 takes HSE06's."]}, {"hop": "the proton moves to another O", "saddles_on_the_way": 3, "at_the_highest": "H turns on its O", "H_moves_Å": [2.16], "film's_change": {"furthest_move": "Zn by 1.60 Å", "move_over_0.5_Å": "2 Zn, 1 In and 3 O", "bonds_broken": "1 In–O and 3 Zn–O", "bonds_made": "1 In–O and 5 Zn–O"}, "saddle": {"its_unstable_mode_moves_most": "H", "hydrogen": [{"nearest_O_Å": 0.97, "next_O_Å": 1.99, "between_those_O_Å": 2.76, "nearest_O's_metals": "Zn at 1.96 Å (4 O), In at 2.13 Å (5 O)", "Bader_charge_e": 0.59}], "atoms_within_3.5_Å_of_the_moving_H_xyz": "H 0.00 0.00 0.00; O 0.41 -0.65 0.59; O -1.25 1.52 0.26; Zn 0.10 -0.74 -2.23; In 0.87 0.72 2.15; O 1.94 0.46 -1.81; Ga 0.02 2.78 -0.30; O 1.60 2.24 0.57; O -2.29 -1.55 -0.61; Zn 1.84 -1.84 1.20; O -1.43 0.26 -2.64; In -2.81 0.64 -1.01; O 0.35 -2.58 -1.72; In -0.86 -3.15 -0.16; O -2.14 -0.28 2.51; Zn -2.10 1.64 2.05; O 0.96 -1.20 3.09", "imaginary_wavenumber_cm⁻¹": 296}, "end": {"hydrogen_is": "a hydroxyl", "hydrogen": [{"nearest_O_Å": 1.011, "next_O_Å": 1.6, "between_those_O_Å": 2.59, "nearest_O's_metals": "Ga at 2.00 Å (4 O), Zn at 2.09 Å (4 O), In at 2.33 Å (6 O)", "Bader_charge_e": 0.61}]}, "end_over_the_start_eV": {"r²SCAN": 0.72, "HSE06": 0.71, "DD-PBE0": 0.71, "HISS": 0.72, "HSE06, relaxed": 0.7}, "barrier_eV": {"r²SCAN": 0.91, "HSE06": 0.94, "DD-PBE0": 0.95, "HISS": 0.99, "HSE06, relaxed": 0.94}, "barrier's_range_across_methods": {"eV": 0.08, "percent_of_their_mean": 9}, "zero-point_change_eV": -0.05, "other_saddles_that_slow_it": [{"over_r²SCAN's_highest_eV": {"r²SCAN": -0.07, "HSE06": -0.1, "DD-PBE0": -0.09, "HISS": -0.08}, "imaginary_wavenumber_cm⁻¹": 726, "zero-point_change_eV": -0.14, "prefactor_THz": {"100 °C": 420.0, "250 °C": 150.0, "400 °C": 90.0}}], "rates": {"100 °C": {"prefactor_THz": 120.0, "log10_of_the_rate_per_second": {"r²SCAN": 1.8, "HSE06": 1.3, "DD-PBE0": 1.3, "HISS": 0.7, "HSE06, relaxed": 1.4}, "range_in_decades": 1.1, "H's_rate_over_D's": 1.5}, "250 °C": {"prefactor_THz": 110.0, "log10_of_the_rate_per_second": {"r²SCAN": 5.2, "HSE06": 4.9, "DD-PBE0": 4.9, "HISS": 4.5, "HSE06, relaxed": 4.9}, "range_in_decades": 0.8, "H's_rate_over_D's": 1.5}, "400 °C": {"prefactor_THz": 100.0, "log10_of_the_rate_per_second": {"r²SCAN": 7.1, "HSE06": 6.9, "DD-PBE0": 6.8, "HISS": 6.5, "HSE06, relaxed": 6.9}, "range_in_decades": 0.6, "H's_rate_over_D's": 1.5}}, "notes": ["Its rates, and H's over D's (in r²SCAN), count the other saddle given too, while the barrier and the prefactor beside them are those of r²SCAN's highest alone. A height over it is from single points at both saddles, as the search left them, with spin tested only at a narrow gap. Relaxed HSE06 takes HSE06's."]}, {"hop": "the proton moves to another O", "saddles_on_the_way": 3, "H_moves_Å": [3.9], "film's_change": {"furthest_move": "Zn by 1.70 Å", "move_over_0.5_Å": "3 Zn, 1 In and 3 O", "bonds_broken": "1 In–O and 5 Zn–O", "bonds_made": "1 In–O and 5 Zn–O"}, "saddle": {"its_unstable_mode_moves_most": "H", "hydrogen": [{"nearest_O_Å": 1.208, "next_O_Å": 1.34, "between_those_O_Å": 2.54, "nearest_O's_metals": "Ga at 1.94 Å (4 O), Zn at 2.12 Å (4 O), In at 2.15 Å (5 O)", "Bader_charge_e": 0.6}], "atoms_within_3.5_Å_of_the_moving_H_xyz": "H 0.00 0.00 0.00; O -0.95 0.20 0.71; O 1.05 -0.03 -0.83; In 1.94 1.33 0.56; O 1.91 -0.60 1.59; Zn -1.07 2.31 0.55; In -2.40 -0.95 -0.40; O -1.32 -1.09 -2.18; O -0.49 2.40 -1.29; O -1.09 -2.61 0.13; Zn 2.65 -1.20 -0.36; Ga -1.52 -0.10 2.54; In 0.68 -2.46 1.55; O 0.63 2.47 1.62; Zn 0.99 0.01 -2.90; In 0.09 -2.76 -1.69; O 1.72 -2.89 -0.32; In -1.88 1.23 -2.53; O -0.65 -1.63 2.98", "imaginary_wavenumber_cm⁻¹": 1190}, "end": {"hydrogen_is": "a hydroxyl", "hydrogen": [{"nearest_O_Å": 0.98, "next_O_Å": 1.95, "between_those_O_Å": 2.9, "nearest_O's_metals": "Ga at 1.93 Å (4 O), In at 2.17 Å (5 O), Zn at 2.18 Å (4 O)", "Bader_charge_e": 0.59}]}, "end_over_the_start_eV": {"r²SCAN": 0.89, "HSE06": 0.97, "DD-PBE0": 0.98, "HISS": 1.08, "HSE06, relaxed": 0.96}, "barrier_eV": {"r²SCAN": 1.41, "HSE06": 1.49, "DD-PBE0": 1.51, "HISS": 1.67, "HSE06, relaxed": 1.49}, "barrier's_range_across_methods": {"eV": 0.26, "percent_of_their_mean": 17}, "zero-point_change_eV": -0.17, "rates": {"100 °C": {"prefactor_THz": 4600.0, "log10_of_the_rate_per_second": {"r²SCAN": -3.4, "HSE06": -4.4, "DD-PBE0": -4.8, "HISS": -6.8, "HSE06, relaxed": -4.4}, "range_in_decades": 3.5, "H's_rate_over_D's": 6.4}, "250 °C": {"prefactor_THz": 800.0, "log10_of_the_rate_per_second": {"r²SCAN": 1.3, "HSE06": 0.6, "DD-PBE0": 0.3, "HISS": -1.2, "HSE06, relaxed": 0.6}, "range_in_decades": 2.5, "H's_rate_over_D's": 3.3}, "400 °C": {"prefactor_THz": 360.0, "log10_of_the_rate_per_second": {"r²SCAN": 4.0, "HSE06": 3.4, "DD-PBE0": 3.2, "HISS": 2.1, "HSE06, relaxed": 3.4}, "range_in_decades": 1.9, "H's_rate_over_D's": 2.5}}}], "notes": ["The search also has a saddle that r²SCAN converged from a structure to which HSE06 had carried a higher one."]}, {"charge": "−1", "start": {"hydrogen_is": "H on metal", "hydrogen": [{"nearest_O_Å": 2.346, "its_metals": "Ga at 1.58 Å (3 O), Zn at 2.04 Å (3 O)", "Bader_charge_e": -0.42}]}, "search": "43 relaxations at neighbouring places, 13 NEBs and 21 saddles", "ionising": "It can give electrons to the conduction band, as it becomes a hydroxyl. In r²SCAN the lowest such way found has its top 1.06 eV over the start. That is only an upper bound, and has no rate, since the band lies well over its true edge at this k-point.", "hops": [{"hop": "H moves among the metals", "saddles_on_the_way": 1, "H_moves_Å": [1.91], "film's_change": {"furthest_move": "O by 1.31 Å", "move_over_0.5_Å": "4 O and 3 Zn", "bonds_broken": "2 In–O, 1 Ga–O and 2 Zn–O", "bonds_made": "2 Ga–O and 2 Zn–O"}, "saddle": {"its_unstable_mode_moves_most": "H", "hydrogen": [{"nearest_O_Å": 2.284, "its_metals": "Ga at 1.64 Å (4 O), Zn at 1.77 Å (3 O)", "Bader_charge_e": -0.44}], "atoms_within_3.5_Å_of_the_moving_H_xyz": "H 0.00 0.00 0.00; Ga 0.12 0.29 -1.60; Zn -0.74 -0.67 1.46; O 1.52 -1.44 -0.90; O -0.91 1.88 -1.03; Ga 2.19 -1.06 0.78; O 1.02 -0.83 2.24; O -2.31 0.43 1.28; O -2.33 -1.24 -0.86; Zn -2.59 0.77 -0.66; Zn 0.38 2.83 0.04; O 1.40 1.24 -2.44; O -1.04 -0.14 -3.00; Ga 0.83 -3.11 -1.23; O 3.39 0.29 0.59", "imaginary_wavenumber_cm⁻¹": 119}, "end": {"hydrogen_is": "H on metal", "hydrogen": [{"nearest_O_Å": 2.25, "its_metals": "Zn at 1.60 Å (3 O), Ga at 1.97 Å (4 O), Zn at 2.25 Å (4 O)", "Bader_charge_e": -0.47}]}, "end_over_the_start_eV": {"r²SCAN": -0.4, "HSE06": -0.32, "DD-PBE0": -0.3, "HISS": -0.15, "HSE06, relaxed": -0.32}, "barrier_eV": {"r²SCAN": 0.29, "HSE06": 0.37, "DD-PBE0": 0.4, "HISS": 0.54, "HSE06, relaxed": 0.38}, "barrier's_range_across_methods": {"eV": 0.24, "percent_of_their_mean": 62}, "zero-point_change_eV": -0.04, "rates": {"100 °C": {"prefactor_THz": 1.9, "log10_of_the_rate_per_second": {"r²SCAN": 8.3, "HSE06": 7.2, "DD-PBE0": 6.9, "HISS": 5.0, "HSE06, relaxed": 7.2}, "range_in_decades": 3.3, "H's_rate_over_D's": 1.0}, "250 °C": {"prefactor_THz": 1.6, "log10_of_the_rate_per_second": {"r²SCAN": 9.4, "HSE06": 8.6, "DD-PBE0": 8.3, "HISS": 7.0, "HSE06, relaxed": 8.5}, "range_in_decades": 2.4, "H's_rate_over_D's": 1.0}, "400 °C": {"prefactor_THz": 1.5, "log10_of_the_rate_per_second": {"r²SCAN": 10.0, "HSE06": 9.4, "DD-PBE0": 9.2, "HISS": 8.2, "HSE06, relaxed": 9.3}, "range_in_decades": 1.8, "H's_rate_over_D's": 1.0}}}, {"hop": "H moves among the metals", "saddles_on_the_way": 1, "H_moves_Å": [1.85], "film's_change": {"furthest_move": "O by 1.57 Å", "move_over_0.5_Å": "3 O and 1 Ga", "bonds_broken": "1 In–O", "bonds_made": "1 Zn–O"}, "saddle": {"its_unstable_mode_moves_most": "O", "hydrogen": [{"nearest_O_Å": 1.928, "its_metals": "Ga at 1.52 Å (3 O)", "Bader_charge_e": -0.28}], "moving_O's_metals": "Ga at 1.77 Å (4 O), Ga at 1.78 Å (4 O)", "atoms_within_3.5_Å_of_the_moving_O_xyz": "O 0.00 0.00 0.00; Ga 0.84 0.47 1.49; Ga -0.65 -1.53 -0.62; H -0.08 1.45 -1.27; O 0.88 -2.05 -1.70; O 1.54 -1.18 2.10; O -1.13 -2.59 0.78; O 2.01 1.82 1.20; O -0.36 0.73 2.92; In 2.62 -0.86 -1.32; O -1.68 -1.48 -2.13; Ga -1.27 2.16 -1.89; O 2.32 1.18 -1.79; Zn -2.18 0.85 2.41", "imaginary_wavenumber_cm⁻¹": 128}, "end": {"hydrogen_is": "H on metal", "hydrogen": [{"nearest_O_Å": 2.197, "its_metals": "Ga at 1.52 Å (3 O)", "Bader_charge_e": -0.34}]}, "end_over_the_start_eV": {"r²SCAN": -0.16, "HSE06": -0.08, "DD-PBE0": -0.05, "HISS": 0.11, "HSE06, relaxed": -0.08}, "barrier_eV": {"r²SCAN": 0.41, "HSE06": 0.46, "DD-PBE0": 0.49, "HISS": 0.6, "HSE06, relaxed": 0.47}, "barrier's_range_across_methods": {"eV": 0.2, "percent_of_their_mean": 41}, "zero-point_change_eV": -0.03, "rates": {"100 °C": {"prefactor_THz": 3.3, "log10_of_the_rate_per_second": {"r²SCAN": 7.0, "HSE06": 6.3, "DD-PBE0": 5.9, "HISS": 4.4, "HSE06, relaxed": 6.2}, "range_in_decades": 2.7, "H's_rate_over_D's": 0.9}, "250 °C": {"prefactor_THz": 3.0, "log10_of_the_rate_per_second": {"r²SCAN": 8.6, "HSE06": 8.0, "DD-PBE0": 7.8, "HISS": 6.7, "HSE06, relaxed": 8.0}, "range_in_decades": 1.9, "H's_rate_over_D's": 0.9}, "400 °C": {"prefactor_THz": 2.9, "log10_of_the_rate_per_second": {"r²SCAN": 9.4, "HSE06": 9.0, "DD-PBE0": 8.8, "HISS": 8.0, "HSE06, relaxed": 9.0}, "range_in_decades": 1.5, "H's_rate_over_D's": 1.0}}}]}], "note_on_the_runs": "A run of rough relaxations has up to four, with the time of all and the steps of the longest.", "run_times": ["rough r²SCAN relaxations of a search, in our DFT code, 16 runs (169 atoms): 140 to 517 s each on 8 vCPUs (AMD EPYC).", "rough r²SCAN bands, with their saddles and descents, in our DFT code, 44 runs (169 atoms): 176 to 2,586 s each on 8 vCPUs (AMD EPYC, Intel Xeon).", "r²SCAN saddle search and single point, in our DFT code, 7 runs (169 atoms): 175 to 255 s each on 8 vCPUs (AMD EPYC).", "HSE06 saddle search and single point, in our DFT code, 5 runs (169 atoms): 27 to 58 s each on one H200.", "a rough r²SCAN saddle and its descents, in our DFT code (169 atoms): 1,505 s on 4 vCPUs (Intel Xeon).", "single points in HSE06, DD-PBE0, HISS, with the search for lower states, in our DFT code, 2 runs (169 atoms): 39 s each on one H100.", "HSE06 saddle search and single point, in our DFT code (169 atoms): 34 s on one H100.", "r²SCAN relaxation and single point, in our DFT code, 5 runs (169 atoms): 175 to 322 s each on 8 vCPUs (AMD EPYC).", "HSE06 relaxation and single point, in our DFT code (169 atoms): 23 s on one H100.", "the whole cell's rough r²SCAN force constants, by finite differences, in our DFT code, 6 runs (169 atoms): 172 to 226 s each on one H200.", "the whole cell's rough r²SCAN force constants, by finite differences, in our DFT code, 5 runs (169 atoms): 184 to 210 s each on one H100.", "single points in HSE06, DD-PBE0, HISS, with the search for lower states, in our DFT code, 8 runs (169 atoms): 37 to 70 s each on one H200.", "HSE06 relaxation and single point, in our DFT code, 4 runs (169 atoms): 22 to 30 s each on one H200.", "single points in r²SCAN, HSE06, DD-PBE0, HISS, with the search for lower states, in our DFT code, 6 runs (169 atoms): 45 to 63 s each on one H100."]}